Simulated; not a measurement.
{"formula": "Rb4Ce3PuTe8", "space_group": "R-3m", "property": "Bader charges", "method": {"name": "r²SCAN+rVV10, with Bader's analysis of the density", "program": "our DFT code", "known_error": "In our tests on over 100 crystals, our DFT code's and VASP's mean charges of an element differed by 0.01 e in the median, and by about 0.3 e at most, in perchlorates, where our DFT code's match a calculation with all the electrons."}, "notes": ["A Bader charge is not an oxidation state: in a salt it's usually smaller, and in an alloy it also counts how the atoms share the space.", "Our own script averages the atoms' charges, and gives any maximum of the density on a bond between two like atoms of a non-metal or metalloid to those atoms.", "The values leave out spin–orbit coupling.", "The remaining notes are on the crystal's structure and ground state.", "r²SCAN leaves the 4f electron of trivalent Ce at the Fermi level, which can make an insulator a metal. A partly filled 4f shell has several states in r²SCAN, and a calculation can end in one that is up to 0.1 eV per atom above the lowest.", "A partly filled 5f shell has several states in r²SCAN, and a calculation can end in one that is up to 0.1 eV per atom above the lowest, with another gap and another ranking of the magnetic orders.", "Spin–orbit coupling, which is left out, splits the 5f bands of plutonium, and may change the band gap markedly.", "Beside the open 4f shell of trivalent Ce, Eu or Yb, the gap in r²SCAN+rVV10 usually opens at the 4f levels, and was 4 to 8 times too narrow in our tests on five oxides.", "r²SCAN+rVV10 can choose the wrong magnetic order, or give one to a crystal that really has none."], "caution": "The crystal's structure or ground state is in some doubt; see the notes after the results.", "structure": {"cell": {"a": 9.317, "c": 25.19}, "sites": [["Rb", "3a", 0, 0, 0], ["Rb", "9e", 0.5, 0, 0], ["Ce", "9d", 0.5, 0, 0.5], ["Pu", "3b", 0, 0, 0.5], ["Te", "6c", 0, 0, 0.2363], ["Te", "18h", 0.1684, 0.8316, 0.0979]], "relaxed_in": "r²SCAN+rVV10", "starting_structure": "a calculated one from the Alexandria database"}, "values": {"mean_charges_e": {"Rb": 0.78, "Ce": 1.72, "Pu": 1.64, "Te": -1.24}, "mean_basin_volumes_Å3": {"Rb": 30.1, "Ce": 23.1, "Pu": 23.9, "Te": 52.2}}, "ground_state": {"method": "r²SCAN+rVV10", "program": "our DFT code", "energy_above_hull_meV_per_atom": 0, "magnetic_order": "ferrimagnetic", "kind_of_order_is_decided_in_this_method": false}, "notes_on_the_results": {"notes": ["The remaining notes are on the crystal's structure and ground state.", "The ground state's moments on plutonium are the spins alone, without the orbital moments that spin–orbit coupling brings. The real moments on plutonium, and their order, may be quite different, or they may vanish."]}, "run_times": {"this_property": ["Our DFT code, r²SCAN+rVV10 single point with Bader charges (16 atoms, 4×4×4 k-mesh, spin-polarised): 16 min on 16 vCPUs (Intel Xeon)."]}}